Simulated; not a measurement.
{"formula": "TlV5S8", "space_group": "Cm", "property": "phonon spectrum", "method": {"name": "harmonic phonons by finite displacements in r²SCAN", "program": "The DFT code for the forces and phonopy 4.13 for the interpolation, with our own scripts for the force constants and sums", "known_error": "In our tests of r²SCAN on magnetic insulators, mostly with a U, the highest optical frequency at Γ, without any longitudinal shift, was typically 1% from the measured one and at worst 35% (17 crystals), and the entropy, which lacks the spins' part, up to 22% too low (4)."}, "notes": ["The force constants are from frozen waves at 6 distinct wavevectors, on a superlattice that is at least 6 Å across.", "The LO–TO splitting is from Born charges and ε∞ found by perturbation theory with PBEsol+U, on the crystal as relaxed in PBEsol+U, with a U of 2.4 eV on V, so the longitudinal modes and the highest frequency are less sure than the rest.", "The optical frequencies at Γ are without the shift of the longitudinal modes.", "On a superlattice under 10 Å across the displacements may be off by 5% or more, since it has few of the long waves on which they rest.", "The sums over the modes are given whether or not the crystal survives to each temperature, and leave out anharmonicity, thermal expansion and the spins' part.", "The forces are those of its calculated ferrimagnetic order at 0 K.", "An instability between the calculated wavevectors could be missed, as could a weak one to a uniform strain.", "The Debye temperature is that of a Debye spectrum with the same mean frequency, and can lie far from the usual one, which rests on the sound waves.", "The dispersion's lines are in the reciprocal axes of the conventional cell, and run from Γ up to the wave that doubles the primitive cell. A point with * is interpolated, which is least sure for the lowest branches, and can make a real mode imaginary. At ζ = 0 the longitudinal modes have their shift for that direction. On a superlattice under 10 Å across, a low mode with * can be off by half or more, as one was in our test of HfVGe.", "Wavevectors q are in the reciprocal axes of the conventional cell.", "The vibrations are calculated without spin–orbit coupling, which can shift them with such heavy atoms.", "The remaining notes are on the crystal's structure and ground state.", "r²SCAN can choose the wrong magnetic order, or give one to a crystal that really has none."], "caution": "The crystal's structure or ground state is in some doubt; see the notes after the results.", "values": {"has_imaginary_modes": false, "highest_frequency_cm-1": 410, "optical_frequencies_at_gamma_cm-1": [26, 40, 47, 102, 107, 113, 114, 138, 147, 148, 160, 167, 174, 206, 226, 239, 242, 252, 255, 261, 262, 273, 276, 278, 280, 284, 288, 292, 296, 306, 309, 316, 328, 338, 349, 356, 375, 397, 402], "highest_longitudinal_frequency_at_gamma_cm-1": 410, "frequencies_at_zone_boundary_cm-1": {"q = (1/2, 1/2, 1/2)": [20, 25, 63, 114, 132, 135, 139, 142, 148, 148, 157, 171, 177, 178, 194, 210, 213, 224, 230, 236, 246, 256, 260, 265, 274, 275, 284, 287, 289, 293, 297, 302, 308, 311, 318, 322, 326, 332, 363, 372, 375, 382], "q = (1/2, 1/2, 0)": [20, 25, 64, 109, 134, 135, 140, 144, 151, 154, 160, 168, 173, 176, 194, 212, 216, 226, 227, 234, 243, 257, 259, 264, 274, 277, 282, 287, 291, 292, 298, 302, 305, 309, 320, 322, 326, 331, 362, 372, 377, 385], "q = (1, 0, 0)": [22, 35, 40, 53, 64, 79, 95, 97, 106, 117, 126, 139, 153, 157, 165, 167, 202, 236, 239, 244, 253, 254, 259, 261, 270, 275, 278, 280, 285, 290, 293, 300, 307, 312, 323, 335, 339, 353, 357, 368, 394, 408], "q = (0, 0, 1/2)": [22, 31, 40, 49, 59, 80, 91, 95, 98, 117, 136, 142, 148, 163, 163, 172, 208, 223, 240, 243, 253, 257, 259, 267, 275, 276, 280, 282, 283, 291, 291, 296, 307, 310, 314, 332, 339, 349, 358, 371, 401, 408], "q = (1, 0, 1/2)": [22, 35, 40, 50, 57, 93, 95, 95, 107, 110, 114, 147, 152, 162, 164, 177, 205, 226, 239, 246, 250, 255, 263, 265, 274, 275, 276, 280, 285, 286, 288, 299, 306, 313, 331, 335, 338, 348, 356, 370, 392, 409]}, "dispersion_cm-1": {"(ζ, 0, 0)": {"ζ = 0": [0, 0, 0, 26, 43, 50, 103, 107, 113, 114, 138, 147, 148, 160, 167, 174, 206, 226, 239, 243, 252, 255, 261, 262, 273, 276, 279, 280, 284, 289, 292, 299, 306, 312, 316, 333, 338, 350, 362, 375, 398, 405], "ζ = 1/2*": [20, 25, 37, 40, 48, 62, 96, 99, 116, 117, 135, 143, 150, 159, 165, 170, 204, 230, 239, 244, 252, 254, 260, 261, 274, 274, 279, 280, 285, 291, 291, 300, 306, 312, 319, 334, 338, 351, 360, 372, 396, 406], "ζ = 1": [22, 35, 40, 53, 64, 79, 95, 97, 106, 117, 126, 139, 153, 157, 165, 167, 202, 236, 239, 244, 253, 254, 259, 261, 270, 275, 278, 280, 285, 290, 293, 300, 307, 312, 323, 335, 339, 353, 357, 368, 394, 408]}, "(0, ζ, 0)": {"ζ = 0": [0, 0, 0, 30, 40, 47, 102, 107, 113, 114, 138, 148, 148, 160, 167, 174, 206, 226, 242, 243, 252, 256, 261, 262, 275, 276, 278, 281, 287, 288, 296, 297, 309, 315, 316, 328, 338, 349, 356, 375, 397, 402], "ζ = 1/2*": [20, 25, 64, 109, 134, 135, 140, 143, 151, 153, 161, 167, 173, 175, 195, 211, 217, 222, 230, 235, 243, 257, 260, 264, 274, 277, 282, 288, 291, 292, 298, 302, 304, 310, 319, 322, 326, 331, 362, 372, 378, 385], "ζ = 1": [22, 35, 40, 53, 64, 79, 95, 97, 106, 117, 126, 139, 153, 157, 165, 167, 202, 236, 239, 244, 253, 254, 259, 261, 270, 275, 278, 280, 285, 290, 293, 300, 307, 312, 323, 335, 339, 353, 357, 368, 394, 408]}, "(0, 0, ζ)": {"ζ = 0": [0, 0, 0, 26, 40, 54, 102, 107, 113, 114, 138, 147, 149, 160, 168, 174, 206, 227, 239, 247, 253, 255, 261, 264, 273, 277, 279, 280, 284, 288, 292, 297, 306, 310, 316, 331, 339, 349, 356, 375, 400, 409], "ζ = 1/4*": [21, 24, 38, 39, 43, 61, 95, 98, 113, 116, 136, 146, 148, 161, 165, 174, 207, 225, 240, 244, 253, 256, 260, 265, 274, 276, 280, 280, 284, 289, 291, 296, 307, 310, 315, 331, 340, 350, 356, 373, 401, 408], "ζ = 1/2": [22, 31, 40, 49, 59, 80, 91, 95, 98, 117, 136, 142, 148, 163, 163, 172, 208, 223, 240, 243, 253, 257, 259, 267, 275, 276, 280, 282, 283, 291, 291, 296, 307, 310, 314, 332, 339, 349, 358, 371, 401, 408]}}, "density_of_states": {"bin_width_cm-1": 25, "percent_of_modes": [1, 5, 3, 2, 6, 8, 7, 3, 6, 7, 11, 13, 11, 6, 5, 4, 1]}, "mean_frequency_cm-1": 228, "mean_frequency_by_element_cm-1": {"Tl": 36, "V": 213, "S": 262}, "debye_temperature_of_the_mean_frequency_K": 438, "widest_gap_cm-1": 0, "zero_point_energy_meV_per_atom": 42.4, "vibrational_free_energy_meV_per_atom": {"50 K": 42, "100 K": 39, "200 K": 24, "298 K": 0, "600 K": -115, "1000 K": -326}, "vibrational_entropy_J_per_K_mol_atoms": {"50 K": 3.0, "100 K": 8.4, "200 K": 19.4, "298 K": 27.8, "600 K": 44.2, "1000 K": 56.7}, "isochoric_heat_capacity_J_per_K_mol_atoms": {"50 K": 4.5, "100 K": 11.6, "200 K": 19.6, "298 K": 22.2, "600 K": 24.2, "1000 K": 24.7}, "isochoric_specific_heat_at_298_K_J_per_g_K": 0.435, "mean_on_site_force_constant_N_per_m": {"Tl": 19, "V": 161, "S": 141}, "rms_displacement_along_one_axis_at_298_K_Å": {"Tl": 0.194, "V": 0.082, "S": 0.081}, "rms_displacement_along_one_axis_at_0_K_Å": {"Tl": 0.051, "V": 0.044, "S": 0.048}, "rms_displacement_by_axis_at_298_K_Å": {"Tl": {"a": 0.23, "b": 0.152, "c": 0.196}, "V": {"a": 0.084, "b": 0.079, "c": 0.082}, "S": {"a": 0.081, "b": 0.078, "c": 0.084}}}, "structure": {"cell": {"a": 17.69, "b": 3.495, "c": 8.598, "beta": 105.21}, "sites": [["Tl", "2a", 0, 0, 0], ["V", "2a", 0.1534, 0, 0.4715], ["V", "2a", 0.2067, 0, 0.8414], ["V", "2a", 0.4902, 0, 0.4981], ["V", "2a", 0.7841, 0, 0.1401], ["V", "2a", 0.8462, 0, 0.5097], ["S", "2a", 0.0718, 0, 0.6522], ["S", "2a", 0.2594, 0, 0.3322], ["S", "2a", 0.3327, 0, 0.0032], ["S", "2a", 0.4116, 0, 0.6785], ["S", "2a", 0.5799, 0, 0.3169], ["S", "2a", 0.6586, 0, 0.9797], ["S", "2a", 0.7372, 0, 0.6525], ["S", "2a", 0.9214, 0, 0.3272]], "relaxed_in": "r²SCAN", "starting_structure": "a measured one from the Crystallography Open Database"}, "ground_state": {"method": "r²SCAN", "program": "dft", "energy_above_hull_meV_per_atom": 0, "magnetic_order": "ferrimagnetic"}, "notes_on_the_results": {"notes": ["The zone's boundary is listed only where a wave doubles the cell. The softest mode there has 100% of its kinetic energy on Tl, and moves the atoms mostly along a. Tl moves furthest.", "The spectrum has no gap wider than 6 cm⁻¹.", "The remaining notes are on the crystal's structure and ground state.", "Its volume ends 8% larger than in the measured structure from which it began, which is beyond the usual error.", "The crystal's relaxation began in space group C2 with 14 atoms in the primitive cell, and didn't keep that symmetry.", "Calculated moments can open a gap as narrow as this crystal's in one that is really a metal, as r²SCAN's do in TaSe₂, though a real gap may also be wider."]}, "run_times": {"this_property": ["r²SCAN single point, 225 runs (spin-polarised): from 35 s (14 atoms, 192 k-points) to 2.2 min (28 atoms, 96 k-points) on 16 vCPUs (AMD EPYC), summing to 5.5 h.", "PBEsol+U single point, 16 runs (14 atoms, spin-polarised): from 13 s (24 k-points, light settings) to 56 s (48 k-points) on 4 vCPUs (AMD EPYC), summing to 7.7 min.", "PBEsol+U single point (14 atoms, 192 k-points, spin-polarised): 32 s on 16 vCPUs (AMD EPYC).", "PBEsol+U search for the lowest filling of the orbitals, 2 runs (14 atoms, spin-polarised, light settings): 19 s (16 k-points) and 2.6 min (20 k-points) on 4 vCPUs (AMD EPYC).", "PBEsol+U relaxation, 2 runs (14 atoms, spin-polarised): 44 s (176 k-points, 2 steps) and 62 s (84 k-points, 11 steps) on 16 vCPUs (AMD EPYC).", "PBEsol+U single point with band energies, 2 runs (14 atoms, 176 k-points, spin-polarised): 33 s (bands at 45 k-points) and 55 s (bands at 276 k-points) on 16 vCPUs (AMD EPYC).", "PBEsol+U DFPT permittivity and Born charges with their ground state (14 atoms, 176 k-points, further k-points of its own for the field's response, spin-polarised): 4.7 min on 16 vCPUs (AMD EPYC).", "phonopy, phonon spectrum and thermal properties from given force constants (14 atoms): 7 s on 4 vCPUs (AMD EPYC).", "phonopy, phonon density of states from given force constants (14 atoms): 4 s on 4 vCPUs (AMD EPYC).", "phonopy, phonon dispersion from given force constants (14 atoms): 2 s on 4 vCPUs (AMD EPYC).", "Together these used 91 vCPU-hours."]}}